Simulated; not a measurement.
{"formula": "Au8Zn2Si", "space_group": "Immm", "property": "optical response and colour of a metal", "method": {"name": "r²SCAN", "program": "dft", "known_error": "In our tests on 21 metals, its reflectance near 633 nm missed the measured one by 4 percentage points in the median, but by 19 to 28 in copper, TiN and AuAl₂, and in an earlier test by 38 in VN."}, "notes": ["The spectrum is that of independent particles, without local fields or spin–orbit coupling. The free electrons' damping isn't calculated, but taken as 0.1 eV. The transitions between bands are smeared by 0.1 eV, and their lifetimes, which would smooth peaks and dips, are left out.", "A reflectance is a flat surface's at normal incidence, and the colour is that of its mirror reflection in daylight. They and ε are means over polarisations. The film is free-standing and has that mean ε, and the sunlight is AM1.5G. The sphere is far smaller than the wavelength, and a value for a range is a mean over photon energy.", "r²SCAN puts the filled d bands of Au too high, so any transitions from them begin too low, in a true metal by some tenths of an eV.", "The lowest plasmon is taken as the first energy at which ε₁ rises through zero with an ε₂ under 2, or under 5 if that zero is sharp."], "structure": {"cell": {"a": 4.401, "b": 6.126, "c": 13.93}, "sites": [["Au", "4g", 0, 0.2545, 0], ["Au", "4i", 0, 0, 0.196], ["Au", "8l", 0, 0.2356, 0.3673], ["Zn", "4j", 0.5, 0, 0.3213], ["Si", "2b", 0, 0.5, 0.5]], "relaxed_in": "r²SCAN", "starting_structure": "a calculated one from the Alexandria database"}, "values": {"unscreened_plasma_energy_of_free_electrons_eV": 6.65, "least_unscreened_plasma_energy_over_polarisations_eV": 5.85, "polarisation_of_plasmon_and_onset": "along a", "lowest_plasmon_eV": null, "interband_onset_eV": null, "reflectance_percent": {"450 nm": 58, "550 nm": 67, "633 nm": 75, "650 nm": 76}, "permittivity_at_633_nm": {"ε1": -15, "ε2": 14}, "interband_ε2": {"0.5 eV": 87, "0.75 eV": 54, "1 eV": 29, "1.25 eV": 24, "1.5 eV": 22, "2 eV": 12, "3 eV": 8.2, "5 eV": 4.9}, "plasmonic_quality_−ε1/ε2_at_633_nm": 1.1, "colour_CIELAB": {"L*": 86, "a*": 2, "b*": 8, "C*": 9}, "sunlight_absorbed_by_an_opaque_piece_percent": 26, "daylight_through_a_10_nm_film_percent": 31, "width_of_hyperbolic_range_eV": 0.0, "absorption_of_a_small_sphere_in_water_um2_per_um3": {"400 to 700 nm": 22, "700 to 1350 nm": 2.8}, "mean_interband_ε2_from_800_to_2500_nm": 39}, "ground_state": {"method": "r²SCAN", "program": "dft", "energy_above_hull_meV_per_atom": 42, "magnetic_order": "none"}, "notes_on_the_results": {"notes": ["The free electrons' plasma energy is 6.65 eV (7.2 along a, 6.8 along b and 5.9 along c). The plasmon is given for light polarised along a, where the crystal conducts best. That polarisation's ε₁ first rises through zero at 5.80 eV, but with an ε₂ of 4.2 that is too damped to count as a plasmon. With such a loss a zero counts only if its width is under a fifth of its energy, and this one's width is 5.35 eV. That polarisation has no plasmon up to 22 eV.", "For light polarised along a, the ε₂ of the transitions between bands is already over 1 at 0.3 eV, the lowest energy that is looked at, so no onset is given.", "At 633 nm, depending on the polarisation, it reflects 73% along a, 81% along b and 72% along c, a contrast of 9 points.", "The absorption of a small sphere of it in water has no strong, clear peak between 0.5 and 5 eV, but rises to 86 μm² per μm³ by 5 eV. The sphere's plasmon needs ε₁ near −3.5 and a small ε₂.", "From 7.47 eV to 8 eV, the highest that is looked at, ε₁ is negative for one polarisation and positive for another, and that is the widest of several such stretches. But to count as hyperbolic it has to be larger in size than ε₂ in both, and no such range is 0.05 eV wide. Within that stretch it comes nearest at 7.91 eV, where ε is 0.22 + 4.3i along a, −0.20 + 4.0i along b and −0.12 + 4.0i along c.", "The remaining notes are on the crystal's structure and ground state.", "The crystal's relaxation began in space group C2/m with 11 atoms in the primitive cell, and ended within 0.03 Å of the higher symmetry of space group Immm."]}, "run_times": {"this_property": ["r²SCAN single point with independent-particle optics (11 atoms, 320 k-points, 80-point k-mesh for the optics, 148 bands, k·p interpolation between the k-points): 65 s on 16 vCPUs (Intel Xeon)."]}}